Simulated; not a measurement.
{"formula": "Mg14NbSb", "space_group": "P-6m2", "property": "electric field gradients and quadrupole couplings", "method": {"name": "r²SCAN", "program": "dft", "known_error": "In our tests on 74 crystals, none a known magnet or with a U, 83 quadrupole couplings lay typically 10% from the measured ones, but small ones can be far off, and in four salts with nearly degenerate d orbitals Fe's Mössbauer splittings were mostly 1.6 to 3 times too large."}, "notes": ["The gradients are for atoms at rest. Vzz is the tensor's principal value of largest size. A coupling is the size of eQVzz/h, for the isotope's tabulated quadrupole moment Q (Stone, IAEA, INDC(NDS)-0833, 2021). A site's number counts its element's sites in the structure's order.", "Spin–orbit coupling is left out, which can move the gradients at and beside Sb. In our tests it moved some heavy elements' by next to nothing, and Bi's in Bi₂Se₃ by over half.", "The remaining notes are on the crystal's structure and ground state.", "r²SCAN can give a metal moments that are too large, or that the real one lacks, and can choose the wrong order."], "caution": "Some of these results are doubtful; see the notes after them.", "values": {"sites": {"Mg1": {"Vzz_1e21_V_per_m2": 0.07, "asymmetry": 0.72, "isotope": "25Mg", "quadrupole_coupling_size_MHz": 0.323, "highest_NQR_line_MHz": 0.09}, "Mg2": {"Vzz_1e21_V_per_m2": -1.92, "asymmetry": 0.19, "isotope": "25Mg", "quadrupole_coupling_size_MHz": 9.23, "highest_NQR_line_MHz": 2.75}, "Mg3": {"Vzz_1e21_V_per_m2": 0.85, "asymmetry": 0.92, "isotope": "25Mg", "quadrupole_coupling_size_MHz": 4.11, "highest_NQR_line_MHz": 1.1}, "Mg4": {"Vzz_1e21_V_per_m2": -0.94, "asymmetry": 0.73, "isotope": "25Mg", "quadrupole_coupling_size_MHz": 4.54, "highest_NQR_line_MHz": 1.26}, "Nb": {"Vzz_1e21_V_per_m2": -1.89, "asymmetry": 0.87, "isotope": "93Nb", "quadrupole_coupling_size_MHz": 14.6, "highest_NQR_line_MHz": 2.28}, "Sb": {"Vzz_1e21_V_per_m2": -2.11, "asymmetry": 0.09, "Vzz_axis": "along c", "isotope": "121Sb", "quadrupole_coupling_size_MHz": 27.7, "highest_NQR_line_MHz": 8.3}}}, "structure": {"cell": {"a": 6.313, "c": 10.162}, "sites": [["Mg", "2g", 0, 0, 0.2474], ["Mg", "3j", 0.8319, 0.1681, 0], ["Mg", "3k", 0.8341, 0.1659, 0.5], ["Mg", "6n", 0.4959, 0.5041, 0.2453], ["Nb", "1c", "1/3", "2/3", 0], ["Sb", "1d", "1/3", "2/3", 0.5]], "relaxed_in": "r²SCAN", "starting_structure": "a calculated one from the Alexandria database"}, "ground_state": {"method": "r²SCAN", "program": "dft", "energy_above_hull_meV_per_atom": 106, "magnetic_order": "antiferromagnetic"}, "notes_on_the_results": {"notes": ["At Sb, a coarser mesh of k-points changes the gradient by 9%.", "By Löwdin's projections, Sb's p orbital along the axis of Vzz holds 1.61 electrons, and the two across it 1.58 each on average. These counts move charge from anions to cations, so they compare only between sites with like neighbours, and to about 0.03 electron. In our tests an imbalance of under 0.2 electron followed the gradient poorly.", "At Mg1, Mg2, Mg3, Mg4 and Nb, a coarser mesh of k-points may change the gradient by up to a quarter, or by 0.04 × 10²¹ V/m² where it is small.", "The gradients are those of the magnetic state, whose order, uneven filling of the orbitals or slight distortion can give a site a gradient or an asymmetry that the structure's symmetry forbids. Where it makes a site's atoms differ, the largest is given. Vzz runs from −1.92 to −1.80 at Mg2, from +0.82 to +0.85 at Mg3 and from −0.94 to −0.90 at Mg4. An NQR line leaves out the hyperfine field of that order, which would split it.", "Where the asymmetry is near 1, Vzz's sign and axis say little.", "The remaining notes are on the crystal's structure and ground state.", "Learned potentials relaxed some other structures of this formula and put them higher, and DFT didn't calculate them, so one may still be lower.", "A non-collinear magnetic order, of which none was calculated, is likely to be lower.", "In its magnetic order, a distortion strains the crystal by up to 0.2% and shifts atoms by up to 0.02 Å, which is averaged out in the structure that is given."]}, "run_times": {"this_property": ["r²SCAN single point with electric field gradients, 2 runs (32 atoms, spin-polarised): 2.1 min (80 k-points) and 3.6 min (144 k-points) on 16 vCPUs (Intel Xeon).", "r²SCAN single point (32 atoms, 324 k-points, spin-polarised): 8.6 min on 16 vCPUs (Intel Xeon).", "Together these used 3.8 vCPU-hours."]}}